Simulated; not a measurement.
{"formula": "SrCuSeF", "space_group": "P4/nmm", "property": "point defect", "of": {"defect": "Br on Se's site"}, "method": {"name": "DD-RSH-CAM supercell at one k-point, with the atoms held where r²SCAN left them after a search in PBEsol, and corrected for its size", "program": "VASP 6.6.1, with our DFT code for the band gap and the permittivities, and pydefect 0.10.1 for the correction", "known_error": "Seventeen donors' levels were 0.19 eV from measured ones on average, but the six deeper than 0.1 eV were 0.4 off and the worst 1.7."}, "notes": ["Charges from +1 to −1 were calculated, in a supercell of 64 atoms whose images lie 11.5 Å apart. There, at one mean-value k-point, away from Γ, VASP relaxed nine defect structures with PBEsol, and then, with r²SCAN, the best at each charge that the defect held. A relaxation stops, often at its first step in the second functional, once it is predicted to gain under 4 meV more in the first or 8 meV in the second, and that gain is counted. One that runs out of steps may have up to 50 meV left. The size correction (after Kumagai and Oba) uses a static permittivity of 11.5 to 12.7 by axis.", "Only the nearest neighbours are listed, so longer bonds may be left out.", "The remaining notes are on the crystal's structure and ground state.", "r²SCAN puts Cu's and Ag's filled d levels too high, so such a compound's gap is typically 0.6 to 1.1 eV too narrow, and can close."], "values": {"host_band_gap_eV": 3.45, "stable_charges": [1, -1], "transition_levels": [{"charges": "+1/-1", "above_valence_band_eV": 2.79, "below_conduction_band_eV": 0.66}]}, "structure": {"origin_choice": 2, "cell": {"a": 4.05, "c": 8.846}, "sites": [["Sr", "2c", 0.25, 0.25, 0.3392], ["Cu", "2a", 0.75, 0.25, 0], ["Se", "2c", 0.25, 0.25, 0.8318], ["F", "2b", 0.75, 0.25, 0.5]], "relaxed_in": "r²SCAN", "starting_structure": "a calculated one from the Materials Project"}, "ground_state": {"method": "r²SCAN", "program": "our DFT code", "energy_above_hull_meV_per_atom": 0, "magnetic_order": "none"}, "notes_on_the_results": {"notes": ["VASP then ran DD-RSH-CAM on three of the defect's structures and on the perfect cell, with the atoms held. Those are the states that were stable in r²SCAN or might become so, and the hybrid hasn't tested any other charge. The valence-band top is the perfect cell's highest level, moved by r²SCAN's step from its k-point to the true top, and the gap of 3.4 eV is DD-RSH-CAM's by our DFT code. DD-RSH-CAM's share of exact exchange falls from 100% at short range to 19% at long range, which is the inverse of the crystal's electronic permittivity, and is half way between at 0.4 Å. In our tests DD-RSH-CAM gives Cu₂O its measured gap, but makes those of CuCl, CuBr and CuI 0.5 to 0.8 eV too wide.", "As the Fermi level rises through the gap, the defect's charge goes from +1 to −1. (+1/−1) lies 2.79 eV above the valence-band top and 0.66 eV below the conduction-band bottom. It takes more than one electron at once (negative U), and there the charge 0 lies 0.35 eV higher.", "Counting from the valence-band top, the study from r²SCAN's energies, in HSE06's gap of 2.5 eV, has (+1/−1) at 2.04 eV. That puts (+1/−1) 0.45 eV below HSE06's conduction-band bottom.", "At a charge of +1, it has 4 Cu at 3.03 to 3.08 Å, 4 Sr at 3.25 Å and 4 F at 3.49 Å, where Se had 4 Cu at 2.51 Å, 4 Sr at 3.24 Å and 4 F at 3.57 Å. At a charge of −1, it has 5 Sr at 2.97 to 3.38 Å, 4 F at 2.99 Å and 4 Cu at 3.06 to 3.30 Å, where Se had 4 Cu at 2.51 Å and 4 Sr at 3.24 Å, and lies 0.9 Å off the site, and 2 Cu atoms have moved 0.9 to 1.0 Å off their sites."]}, "run_times": {"this_property": ["Our DFT code, r²SCAN DFPT permittivity and Born charges with their ground state (8 atoms, 100 k-points, further k-points of its own for the field's response): 79 s on 4 vCPUs (AMD EPYC).", "Our DFT code, RPA@r²SCAN dielectric matrix at one q-point with its ground state (8 atoms, 4 k-points, 1,302 empty bands, 150 eV screening cutoff): 18 s on 16 vCPUs (AMD EPYC).", "Our DFT code, DD-RSH-CAM single point (8 atoms, 64 k-points): 22 s on 16 vCPUs (AMD EPYC).", "Our DFT code, r²SCAN single point (8 atoms, 64 k-points): 6 s on 4 vCPUs (AMD EPYC).", "Our DFT code, HSE06 single point (8 atoms, 64 k-points): 15 s on 16 vCPUs (AMD EPYC).", "Our DFT code, r²SCAN single point with band energies (8 atoms, 128 k-points, bands at 4 k-points): 8 s on 4 vCPUs (AMD EPYC).", "Our DFT code, r²SCAN DFPT Γ-point phonons, permittivity and Born charges with their ground state (8 atoms, 100 k-points, further k-points of its own for the field's response): 36 s on 16 vCPUs (AMD EPYC).", "pydefect, finite-size charge corrections, 10 runs: 2 to 4 s each on 4 vCPUs, summing to 28 s.", "Its runs, timed or not, include those on the perfect crystal, and the semilocal search for the defect's structures."]}}